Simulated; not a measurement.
{"formula": "CuAlSnSe4", "space_group": "I-4", "property": "refractive index and optical absorption", "method": {"name": "r²SCAN+rVV10 by independent particles, moved to HSE06's gap, without excitons, local fields, phonons or spin–orbit coupling", "program": "dft", "known_error": "In our tests on 54 crystals with direct gaps over 1.2 eV, it missed the refractive index measured below the gap by 3% on average, while Abbe numbers were about a quarter too high, and absorption near the edge was often only half the measured."}, "notes": ["The onsets share the error of HSE06's gap. In our tests on 80 compounds of Cu or Ag, HSE06 missed the measured gap by 0.35 eV on average, and was usually too narrow.", "The remaining notes are on the crystal's structure and ground state.", "r²SCAN+rVV10 puts Cu's and Ag's filled d levels too high, so such a compound's gap is typically 0.6 to 1.1 eV too narrow, and can close."], "caution": "Some of these results are doubtful; see the notes after them.", "values": {"refractive_index_at_long_wavelengths": 2.78, "electronic_permittivity": 7.72, "refractive_index_at_589_nm": 3.32, "refractive_index_at_589_nm_by_polarisation": {"across c": 3.3, "along c": 3.38}, "birefringence_at_long_wavelengths": 0.007, "birefringence_at_589_nm": 0.077, "abbe_number": null, "onset_of_direct_absorption_at_1_per_μm_eV": 1.67, "onset_above_band_gap_eV": 0.08, "onset_of_direct_absorption_at_10_per_μm_eV": 2.23, "direct_absorption_at_589_nm_per_μm": 6.7, "efficiency_of_an_ideal_solar_cell_0.5_μm_thick_by_direct_absorption_percent": 28.0}, "structure": {"cell": {"a": 5.561, "c": 11.12}, "sites": [["Cu", "2a", 0, 0, 0], ["Al", "2b", 0, 0, 0.5], ["Sn", "2c", 0, 0.5, 0.25], ["Se", "8g", 0.2257, 0.2719, 0.6244]], "relaxed_in": "r²SCAN+rVV10", "starting_structure": "a calculated one from the Materials Project"}, "ground_state": {"method": "r²SCAN+rVV10", "program": "dft", "energy_above_hull_meV_per_atom": 11, "magnetic_order": "none"}, "notes_on_the_results": {"notes": ["Every transition is moved up by 0.68 eV, which makes the least direct gap 1.59 eV, as in HSE06. That is also its band gap.", "The transition across r²SCAN+rVV10's least direct gap, at Γ, is allowed: its Kane energy 2|p|²/m is 1.25 eV, as a mean over polarisations (0.00 across c and 3.8 along c). Another strong transition lies only 0.09 eV higher, and isn't counted.", "Some polarisation reaches 1 per μm at 1.61 eV, and at 1.69 eV all of them do, a spread of 0.08 eV. By axis, it is first reached at 1.69 eV across c and 1.61 eV along c.", "Up to 9 eV, the mean ε₂, smoothed, has peaks of 6.2 at 2.5 eV, 8.5 at 5.5 eV and 9.6 at 6.9 eV.", "Light of 589 nm lies above the direct gap, so the index there is the real part of a complex one, which we haven't tested and which can change fast with the wavelength. The mean index doesn't rise from 656 nm to 486, where it is 3.19 and 2.95, so it has no Abbe number.", "Sunlight (AM1.5G) offers 25.9 mA/cm² above the band gap of 1.59 eV, of which a film 500 nm thick on a mirror, with no reflection at its front, absorbs 23.6. With only the radiative loss of a perfect absorber with that gap, a film's efficiency would be 28.0%.", "Spin–orbit coupling, which is left out, narrows the least direct gap by 0.08 eV, and may move the onsets by as much."]}, "run_times": {"this_property": ["HSE06 single point with band energies (7 atoms, 5×5×5 k-mesh, bands at 4 k-points): 50 s on 16 vCPUs (AMD EPYC).", "r²SCAN+rVV10 single point with independent-particle optics, 2 runs (7 atoms, 200 k-points): 38 s (1 k-point for the optics, 12 empty bands) and 5.4 min (33 empty bands) on 4 vCPUs (AMD EPYC).", "Together these used 37 vCPU-minutes."]}}